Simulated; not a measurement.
{"formula": "V2Ni6Ru", "space_group": "C2/m", "property": "Mössbauer parameters", "of": {"nucleus": "99Ru"}, "method": {"name": "r²SCAN", "program": "dft", "known_error": "In our tests its isomer shifts missed 11 measured ones by 0.06 mm/s on average, of a range of 1.9."}, "notes": ["The parameters are for atoms at rest. Velocities are for the γ ray of 89.4 keV. The coupling is eQVzz, for the excited level's tabulated quadrupole moment Q of +231 mb (Stone, IAEA, INDC(NDS)-0833, 2021).", "The hyperfine field rests on the calculated magnetic order, leaves out its orbital and dipolar parts, which can be as large, and isn't given as a value. In our tests on two oxides, with parallel spins, it was 0.9 and 2.9 times the measured one.", "The isomer shift is against Ru metal, from the density at the nucleus by a straight line that is fitted to the measured shifts of 11 sites. Four of those are complex ions, which we calculated in salts of our own choice. We haven't compared this nucleus's calculated couplings with measured ones.", "The gradients are those of the magnetic state, whose order, uneven filling of the orbitals or slight distortion can give a site a gradient or an asymmetry that the structure's symmetry forbids."], "caution": "The crystal's structure or ground state is in some doubt; see the notes after the results.", "values": {"sites": {"Ru": {"isomer_shift_mm_per_s": 0.13, "quadrupole_coupling_mm_per_s": -0.81, "Vzz_1e21_V_per_m2": -10.4, "asymmetry": 0.05, "Vzz_axis": "at 89° to its shortest bond (to V)", "contact_hyperfine_field_T": null}}}, "structure": {"cell": {"a": 8.159, "b": 3.497, "c": 7.601, "beta": 110.82}, "sites": [["V", "4i", 0.3312, 0, 0.7707], ["Ni", "4i", 0.0034, 0, 0.6647], ["Ni", "4i", 0.3324, 0, 0.1123], ["Ni", "4i", 0.3333, 0, 0.4467], ["Ru", "2a", 0, 0, 0]], "relaxed_in": "r²SCAN", "starting_structure": "a calculated one from the Alexandria database"}, "ground_state": {"method": "r²SCAN", "program": "dft", "energy_above_hull_meV_per_atom": 45, "magnetic_order": "ferrimagnetic", "kind_of_order_is_decided_in_this_method": false}, "notes_on_the_results": {"notes": ["At Ru the calculation gives a contact hyperfine field of −6.6 T, counted as positive along the crystal's net spin moment.", "By Löwdin's projections, Ru's d orbitals hold 7.46 electrons, and dxy + dx²−y² − (dxz + dyz)/2 − dz² is −0.05, with z along the axis of Vzz. These counts move charge from anions to cations, so they compare only between sites with like neighbours, and to about 0.03 electron. A positive imbalance makes Vzz more positive, but uneven p orbitals, which aren't counted, often outweigh it.", "The remaining notes are on the crystal's structure and ground state.", "The magnetic order is undecided, since the lowest states are too close to rank with confidence. DFT often gives a metal weak moments that the real one lacks, so this one's may not be real."]}, "run_times": {"this_property": ["r²SCAN single point with electric field gradients, 2 runs (9 atoms, spin-polarised): 1.8 min (1,944 k-points) and 5.0 min (4,200 k-points) on 16 vCPUs (AMD EPYC).", "r²SCAN single point (9 atoms, 980 k-points, spin-polarised): 88 s on 16 vCPUs (AMD EPYC).", "Together these used 2.2 vCPU-hours."]}}